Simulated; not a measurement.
{"formula": "Cs4CdNi3F12", "space_group": "R-3m", "property": "effective masses", "method": {"name": "r²SCAN+U without spin–orbit coupling or phonons, as the bare bands' conductivity masses, averaged over each edge's carriers at 300 K", "program": "The DFT code and BoltzTraP2 26.3.1"}, "notes": ["A carrier's mass is the harmonic mean over directions.", "The distance to the next band is the least at one k-point, among the states within 0.1 eV of the edge.", "The masses are averaged over magnetic domains.", "The moments are held in their order, which a real crystal may have lost at 300 K. Another order, even of nearly the same energy, can halve or double a heavy mass.", "Values are capped at 50 mₑ. A heavier mass is only rough, and the interpolation's noise can make it far too light.", "These masses can depend strongly on the U, and with the same U two codes differed by a quarter in one of our tests. Real carriers in such a crystal may hop as small polarons, which are left out.", "The remaining notes are on the crystal's structure and ground state.", "In our tests on five chlorides and bromides, the gap in r²SCAN with a U was up to 1.5 eV too narrow. We have tested no fluoride, whose gap may be several eV too narrow.", "r²SCAN+U can choose the wrong magnetic order, or give one to a crystal that really has none."], "caution": "Some of these results are doubtful; see the notes after them.", "values": {"electron_mass_mₑ": 10, "electron_masses_by_direction_mₑ": {"in the ab plane": 8.0, "along c": 23}, "electron_density_of_states_mass_mₑ": 7.2, "effective_density_of_conduction_states_at_300_K_per_cm3": 4.8e+20, "distance_to_the_next_conduction_band_of_its_spin_eV": 0.03, "hole_mass_mₑ": "over 50", "hole_masses_by_direction_mₑ": {"in the ab plane": 50, "along c": "over 50"}, "hole_density_of_states_mass_mₑ": 20, "effective_density_of_valence_states_at_300_K_per_cm3": 2.2e+21, "distance_to_the_next_valence_band_of_its_spin_eV": 0.0}, "structure": {"cell": {"a": 6.208, "c": 30}, "sites": [["Cs", "6c", 0, 0, 0.1298], ["Cs", "6c", 0, 0, 0.2859], ["Cd", "3a", 0, 0, 0], ["Ni", "3b", 0, 0, 0.5], ["Ni", "6c", 0, 0, 0.4102], ["F", "18h", 0.1414, 0.8586, 0.4562], ["F", "18h", 0.1591, 0.8409, 0.6251]], "relaxed_in": "r²SCAN+U (U = 2.4 eV on Ni)", "starting_structure": "a measured one from the Crystallography Open Database"}, "ground_state": {"method": "r²SCAN+U", "program": "dft", "energy_above_hull_meV_per_atom": 0, "magnetic_order": "antiferromagnetic"}, "notes_on_the_results": {"notes": ["Holes: 49.8 mₑ in the ab plane and 140 along c, with a harmonic mean of 63. Their density-of-states mass, with all bands and valleys, is 19.9 mₑ. At the edge's own wavevector, the next band of its spin lies 0.03 eV lower. Among the states within 0.1 eV of the edge, that vertical distance falls to zero.", "The magnetic cell is twice as large as the crystal's primitive cell. That folds the bands, so the next band can be the same one, brought from another wavevector.", "A check of the slopes at some points suggests that the interpolation makes the holes about 8% too heavy."], "on_the_method": {"known_error": "We have no test on magnets or on bands as narrow as its electrons' and holes', whose masses depend strongly on the functional and the U, and whose real carriers often hop as small polarons."}}, "run_times": {"this_property": ["r²SCAN+U single point with band energies, 7 runs (40 atoms, 54 k-points, spin-polarised): from 47 s (bands at 10 k-points) to 3.7 min (bands at 160 k-points) on 16 vCPUs (AMD EPYC), summing to 18 min.", "BoltzTraP2, band interpolation and Boltzmann transport (40 atoms, 40 bands, 146 irreducible k-points): 10 s on 4 vCPUs (AMD EPYC).", "Together these used 4.8 vCPU-hours."]}}